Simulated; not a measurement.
{"formula": "AgCuGa2Te2Se2", "space_group": "C2", "property": "point defect", "of": {"defect": "N on Se's site"}, "method": {"name": "HSE06 supercell at one k-point, with the atoms held where r²SCAN+rVV10 left them after a search in PBEsol, and corrected for its size", "program": "VASP 6.6.1, with our DFT code for the band gap and the permittivities, and pydefect 0.10.1 for the correction", "known_error": "Only two deep acceptors' levels were checked, which were 0.06 and 0.13 eV deeper than measured."}, "notes": ["Charges from +1 to −1 were calculated, in a supercell of 48 atoms whose images lie 11.1 Å apart. There, at one mean-value k-point, away from Γ, VASP relaxed nine defect structures with PBEsol, and then, with r²SCAN+rVV10, the best at each charge that the defect held. A relaxation stops, often at its first step in the second functional, once it is predicted to gain under 4 meV more in the first or 8 meV in the second, and that gain is counted. One that runs out of steps may have up to 50 meV left. The size correction (after Kumagai and Oba) uses a static permittivity of 12.0 to 12.6 by axis.", "Only the nearest neighbours are listed, so longer bonds may be left out.", "A shallow level's depth isn't the hybrid's own, since the model takes its mass and permittivity from the study in r²SCAN.", "The remaining notes are on the crystal's structure and ground state.", "r²SCAN+rVV10 puts Cu's and Ag's filled d levels too high, so such a compound's gap is typically 0.6 to 1.1 eV too narrow, and can close.", "With spin–orbit coupling a gap in r²SCAN+rVV10 is usually too narrow, so it needn't be nearer the real one than the gap without."], "caution": "Some of these results are doubtful; see the notes after them.", "structure": {"cell": {"a": 8.38, "b": 11.56, "c": 5.911, "beta": 134.21}, "sites": [["Ag", "2a", 0, 0, 0], ["Cu", "2b", 0, 0.7792, 0.5], ["Ga", "2a", 0, 0.5096, 0], ["Ga", "2b", 0, 0.2717, 0.5], ["Te", "4c", 0.2378, 0.6477, 0.9853], ["Se", "4c", 0.2315, 0.3855, 0.466]], "relaxed_in": "r²SCAN+rVV10", "starting_structure": "a calculated one from the Materials Project"}, "values": {"host_band_gap_eV": 1.19, "stable_charges": [0, -1], "transition_levels": [{"charges": "0/-1", "above_valence_band_eV": 0.04, "below_conduction_band_eV": 1.15, "kind": "shallow acceptor"}]}, "ground_state": {"method": "r²SCAN+rVV10", "program": "our DFT code", "energy_above_hull_meV_per_atom": 34, "magnetic_order": "none"}, "notes_on_the_results": {"notes": ["VASP then ran HSE06 on two of the defect's structures and on the perfect cell, with the atoms held. Those are the states that were stable in r²SCAN or might become so, and the hybrid hasn't tested any other charge. The valence-band top is the perfect cell's highest level, moved by r²SCAN's step from its k-point to the true top, and the gap of 1.2 eV is HSE06's by our DFT code. These values leave out spin–orbit coupling, which narrows the ground state's gap by 0.12 eV.", "As the Fermi level rises through the gap, the defect's charge goes from 0 to −1. (0/−1) is shallow: no deeper state of its hole was found, and a hydrogen-like model with a calculated band mass of 0.5 free-electron masses binds it by roughly 0.045 eV. No positive state was found to be stable in the gap.", "Counting from the valence-band top, the study from r²SCAN+rVV10's energies, in the same gap, has (0/−1) shallow, about 0.045 eV from the valence-band top by a hydrogen-like model.", "At a charge of −1, it has 2 Ga at 1.92 Å, 1 Cu at 1.92 Å and 1 Ag at 2.23 Å, where Se had 2 Ga at 2.45 Å, 1 Cu at 2.45 Å and 1 Ag at 2.62 Å, and lies 0.4 Å off the site, and one Cu atom has moved 1.0 Å towards the defect's site.", "In HSE06 some of the charge is in a band at a charge of 0, so that state is left out.", "These further numbers aren't settled. A state at a charge of 0 isn't counted, since some of the charge is in a band. If it is counted, then by HSE06's own states, at 0 and −1, (0/−1) lies 0.05 eV above the valence-band top. The energy of so spread a hole depends on the cell. At its one k-point, the perfect crystal's highest filled level lies 0.16 eV below the valence-band top, and the hole gains up to 0.11 eV by exchange with itself."]}, "run_times": {"this_property": ["Our DFT code, r²SCAN single point, 2 runs (8 atoms): 11 s (48 k-points) and 45 s (200 k-points) on 4 vCPUs (Intel Xeon).", "Our DFT code, r²SCAN single point with band energies, 3 runs (8 atoms): from 13 s (112 k-points, bands at 4 k-points) to 39 s (120 k-points, bands at 180 k-points) on 4 vCPUs, summing to 75 s.", "Our DFT code, HSE06 single point with band energies (8 atoms, 75 k-points, bands at 2 k-points): 1.9 min on 16 vCPUs (Intel Xeon 6975P-C).", "Our DFT code, r²SCAN DFPT Γ-point phonons, permittivity and Born charges with their ground state (8 atoms, 200 k-points, further k-points of its own for the field's response): 2.9 min on 16 vCPUs (AMD EPYC).", "pydefect, finite-size charge corrections, 9 runs: 1 to 2 s each on 4 vCPUs (AMD EPYC), summing to 11 s.", "Its runs, timed or not, include those on the perfect crystal, and the semilocal search for the defect's structures."]}}